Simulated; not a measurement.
{"formula": "Rb6NpO6", "space_group": "R-3", "property": "orbital make-up of the electronic states", "method": {"name": "r²SCAN+U (U = 1 eV on Np), with Löwdin's projections of the states", "program": "dft", "known_error": "We haven't tested it with a U on an f shell, and without a U another choice of orbitals often changes a share by 10 to 60% of itself, and typically moves a centre by 0.1 eV, or by 0.3 for an early metal's d and 0.7 for a metal's p."}, "notes": ["The DFT code projects the states on free atoms' orbitals, made orthogonal by Löwdin's method, and our own script averages over energy, so counts and shares are approximate.", "A shell's centre is the mean energy of the middle 80% of its filled states, over all its element's atoms, and its marks are the means around their 10% and 90% points. Its count includes its share of the bonds, so a formally empty shell has one too.", "What a shell has below the lowest energy that is counted, as in the 2s bands of N, O and F, is left out, so its count can be short.", "Energies are from the valence-band top, and states are counted down to −12 eV, or −17 for Rb 4p. A shell may have gaps between its marks, so its centre is a mean and needn't be a level. Weight in a distant band can pull a mark far out, and the centre too.", "The U lowers the filled states of the shell that it acts on and raises the empty ones, so these figures depend on its size.", "In reality the 5f states of Np are much changed by spin–orbit coupling and by correlation, which are left out, so their figures are only a rough guide.", "The shares of the highest filled and the lowest empty state are means over any states that are degenerate with them. Those within 0.3 eV can differ, since a flatter band nearby can outweigh that state.", "The d shell of Np is wide enough to take in part of the neighbours' states, so its weight in the filled states can be too high.", "These states are calculated without spin–orbit coupling, which would split Rb 4p.", "The remaining notes are on the crystal's structure and ground state.", "The ground state's moments on neptunium are the spins alone, without the orbital moments that spin–orbit coupling brings. The real moments on neptunium, and their order, may be quite different, or they may vanish.", "With spin–orbit coupling a gap in r²SCAN+U is usually too narrow, so it needn't be nearer the real one than the gap without.", "r²SCAN+U can choose the wrong magnetic order, or give one to a crystal that really has none."], "caution": "Some of these results are doubtful; see the notes after them.", "structure": {"cell": {"a": 10.47, "c": 8.865}, "sites": [["Rb", "18f", 0.0473, 0.2549, 0.6666], ["Np", "3a", 0, 0, 0], ["O", "18f", 0.0346, 0.1787, 0.1367]], "relaxed_in": "r²SCAN+U (U = 1 eV on Np)", "starting_structure": "a guess, made by putting other elements into another crystal's structure, and relaxing or resizing it with learned potentials"}, "values": {"filled_shells": {"Rb 4p": {"electrons_per_atom": 5.9, "centre_eV": -10.48, "lower_mark_eV": -11.0, "upper_mark_eV": -10.1}, "Np 6d": {"electrons_per_atom": 1.8, "centre_eV": -2.24, "lower_mark_eV": -3.9, "upper_mark_eV": -2.0}, "Np 5f": {"electrons_per_atom": 3.5, "centre_eV": -0.91, "lower_mark_eV": -1.7, "upper_mark_eV": 0.0}, "O 2p": {"electrons_per_atom": 5.0, "centre_eV": -1.25, "lower_mark_eV": -2.4, "upper_mark_eV": -0.3}}, "shares_within_0.3_eV_of_the_valence_band_top_percent": {"O 2p": 68, "Np 5f": 25, "the rest": 7}, "shares_within_0.3_eV_of_the_conduction_band_bottom_percent": {"Np 5f": 13, "O 2p": 3, "the rest": 83}, "shares_of_the_highest_filled_state_percent": {"Np 5f": 100}, "shares_of_the_lowest_empty_state_percent": {"O 2p": 5, "Np 6d": 1, "the rest": 95}, "other_spins_edge_below_the_valence_band_top_eV": 0.11, "other_spins_edge_above_the_conduction_band_bottom_eV": 0.0, "top_and_bottom_have_opposite_spins": true}, "ground_state": {"method": "r²SCAN+U", "program": "dft", "energy_above_hull_meV_per_atom": 0, "magnetic_order": "ferromagnetic", "kind_of_order_is_decided_in_this_method": false}, "notes_on_the_results": {"notes": ["The highest energy at which Rb 4p holds most of the states is −9.99 eV, and the next band begins 7.35 eV above that.", "The rest of the states lies in shells that aren't named, such as most elements' outer s, or in no orbital, as between the atoms. At the conduction-band bottom it is so large that the named shells are a poor description. Most metals' empty p shells aren't projected on, so their neighbours' counts and shares take in part of that weight.", "The remaining notes are on the crystal's structure and ground state.", "The magnetic order is undecided, since the lowest states are too close to rank with confidence.", "The electrons with a U may settle in several states, and this is the lowest that a search found in this cell."]}, "run_times": {"this_property": ["r²SCAN+U single point with density of states (13 atoms, 4×4×4 k-mesh, 9×9×9 k-mesh for the density of states, spin-polarised): 70 s on 16 vCPUs (Intel Xeon)."]}}